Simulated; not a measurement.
{"material": "amorphous SiO₂/largely crystalline HfO₂ with an oxide layer of 75% Nb and 25% Mo", "family": "dipole layers between amorphous silica and largely crystalline hafnia", "design": {"dopant": "Mo", "codopant": "Nb", "share": 75}, "added_cations_1e14_per_cm2": {"Mo": 1.81, "Nb": 5.44}, "method": "Learned potentials made this structure. NEP89 quenched the two films, and PET-MAD relaxed them, and then, with every mass set to 25 u, melted the middle of the stack at 5000 K, held it at 3200 K for 4.5 ps, cooled it to 1400 K in 9 ps and then to 100 K, and relaxed it. r²SCAN at 500 eV (PAW, Γ point, dipole correction) then relaxed it for up to 12 steps, towards 0.12 eV/Å. Atoms tagged 0 stayed where the potentials put them, and those tagged 2 moved as one body. The undoped stacks' and crystalline oxides' values were calculated beforehand in the DFT code, with the same PAW files. A threshold shift is the vacuum step of a blank, which is the same stack with a layer of HfO₂, less this stack's.", "check_against_measurements": "This method missed its check: for six elements, differences between mean shifts were 0.32 V off, where 0.25 was allowed and predicting no change gives 0.44. That supports a large change's direction, and not its size. The other quantities are unchecked. No measured shift was compared for Mo. No measured shift was compared for Nb.", "limits": "There is no silicon channel, gate metal or fixed charge, and the layer was put at the interface by hand. The potentials have no explicit long-range electrostatics. PET-MAD's energies favour large dipoles more than r²SCAN's do, so it probably exaggerates differences between layers. The slab's free faces can set its gap. The melt's height is fixed by an assumed volume for each oxide, which the added thickness mostly repeats.", "note": "This is one small glass. Its step scatters from glass to glass by 0.6 to 1.2 V, depending on the layer, so only the mean of many is a prediction. A state's shares are as the DFT code divides it among the atoms, and another division would give other shares.", "zero_of_the_shifts": "The blank only adds HfO₂ to HfO₂, which should shift nothing, yet its vacuum step lies 0.26 ± 0.05 V from that of the stack with no layer, for an unknown cause. So the zero of these shifts is unsure by about that much, and those from the blank were mostly more negative than the measured ones. This layer's mean shift is negative from the blank and positive from the stack with no layer, so the calculation doesn't show which way it moves a threshold.", "threshold_shift_of_all_cells_V": {"mean": -0.178, "standard_error": 0.065, "cells": 124, "mean_from_the_stack_with_no_layer": 0.084}, "r2SCAN": {"vacuum_step_hafnia_less_silica_eV": -1.808, "slab_gap_eV": 2.334, "highest_filled_state_shares": {"O": 0.95, "Si": 0.0, "Hf": 0.04, "Mo": 0.0, "Nb": 0.01}, "lowest_empty_state_shares": {"O": 0.36, "Si": 0.0, "Hf": 0.06, "Mo": 0.57, "Nb": 0.01}, "threshold_shift_V": 0.249, "largest_force_left_eV_per_angstrom": 0.066, "dopants": {"Mo": {"effective_coordination_number": 4.58, "oxygen_bond_angstrom": 1.829, "share_of_its_oxygens_on_Si": 0.1, "share_of_its_oxygens_on_Hf": 0.7}, "Nb": {"effective_coordination_number": 4.66, "oxygen_bond_angstrom": 1.915, "share_of_its_oxygens_on_Si": 0.26, "share_of_its_oxygens_on_Hf": 0.59}}, "Si_O_Si_bridges": 44, "oxygens_on_one_Si": 8, "O_O_bonds": 0}, "structure_from_the_learned_potentials": {"cell_angstrom": [10.5, 10.5, 30.0], "elements": "O O Si O O O O Si Si O O Si O O O Si O O Si Si Si O O Si O O O Si O O Si Si O O O O O Si Si O O O Si Si O O Si O O Si O O O O O O O O O Si O Si Si O O O O Si Si O O Si O Hf O Hf O Hf Hf O O Hf Hf O O O O Hf O O O O O O O Hf O Hf O Hf O Hf O O Hf O O Hf O O O Hf O Hf O O O O O Hf O O O Hf O O O O Hf Hf O Hf Hf Hf O O O Hf O O O O O Hf O O O O O O O Mo Nb O O Nb O Nb O Nb O Nb O O O Mo Nb O O O O O O", "tags": "01110100010100111001001000001100110001001010111011101010000110101111011111221112112122221122211211111212211122222222111112111212122112122221122211111111111111111111111111111", "positions_angstrom": [[2.293, 9.936, 7.15], [7.72, 0.562, 10.044], [5.56, 6.928, 12.139], [2.608, 5.62, 10.676], [10.026, 10.475, 7.355], [9.215, 6.412, 12.11], [7.614, 9.796, 6.046], [3.198, 8.731, 6.556], [0.568, 2.601, 8.623], [3.723, 1.796, 12.498], [9.346, 1.275, 5.258], [3.865, 0.381, 11.696], [1.461, 1.271, 8.631], [9.196, 4.045, 5.39], [7.958, 4.161, 13.57], [6.931, 6.462, 9.56], [7.947, 5.269, 10.125], [6.15, 9.936, 8.202], [1.002, 10.329, 8.05], [7.32, 2.84, 12.877], [3.392, 6.002, 7.432], [3.493, 7.612, 7.709], [5.898, 3.122, 12.157], [0.441, 7.893, 5.756], [5.853, 1.203, 6.24], [0.282, 7.858, 7.397], [1.754, 5.787, 7.499], [6.083, 5.442, 6.698], [8.15, 7.579, 9.757], [5.018, 0.359, 10.519], [0.398, 6.431, 8.208], [9.341, 2.633, 6.179], [6.945, 1.629, 13.959], [3.892, 3.339, 10.489], [2.081, 8.043, 5.484], [0.166, 2.857, 7.081], [4.703, 9.292, 6.074], [2.94, 4.354, 9.699], [6.062, 10.117, 6.586], [10.09, 9.16, 5.174], [9.495, 4.71, 16.606], [6.029, 2.026, 8.701], [2.861, 5.897, 12.267], [9.2, 10.286, 5.95], [0.864, 9.399, 9.364], [1.501, 3.747, 9.268], [0.901, 9.892, 10.899], [9.614, 5.577, 7.612], [10.178, 0.428, 11.171], [4.288, 3.242, 12.057], [9.725, 2.386, 9.53], [6.267, 6.156, 8.141], [6.783, 7.769, 12.801], [4.55, 5.86, 6.231], [2.379, 0.01, 11.175], [10.116, 6.56, 5.244], [7.469, 5.895, 5.924], [5.995, 3.833, 6.701], [8.076, 2.392, 7.159], [6.213, 0.566, 9.418], [4.303, 9.856, 12.865], [9.087, 5.544, 6.035], [9.0, 1.406, 10.618], [3.85, 4.76, 8.402], [0.648, 8.559, 11.764], [6.018, 5.54, 12.867], [5.685, 6.82, 10.522], [0.857, 7.957, 13.247], [6.465, 2.39, 7.184], [8.421, 2.282, 11.844], [0.086, 6.422, 9.79], [9.107, 6.425, 10.492], [6.354, 4.831, 21.159], [8.12, 0.77, 20.626], [4.653, 0.47, 22.816], [8.145, 1.732, 24.395], [2.918, 9.979, 21.12], [1.199, 6.0, 20.683], [0.453, 6.096, 17.305], [6.391, 2.883, 24.824], [8.675, 1.794, 15.856], [2.88, 8.62, 19.379], [9.891, 4.318, 23.293], [10.002, 9.728, 20.906], [4.652, 5.72, 22.811], [9.898, 0.441, 24.769], [1.142, 0.475, 22.812], [4.647, 6.979, 24.392], [7.9, 6.445, 15.213], [9.169, 7.081, 17.706], [9.901, 8.133, 24.822], [8.148, 8.448, 23.009], [4.65, 8.447, 23.004], [4.456, 1.979, 19.327], [4.475, 4.786, 18.758], [4.646, 1.732, 24.395], [7.763, 7.573, 20.095], [4.494, 5.535, 20.618], [9.999, 9.618, 17.792], [4.921, 3.067, 17.813], [6.184, 1.244, 16.831], [1.143, 1.733, 24.394], [8.163, 4.994, 18.889], [1.142, 3.199, 23.002], [1.144, 6.983, 24.389], [5.331, 7.392, 20.203], [9.944, 1.734, 21.003], [7.527, 5.809, 17.111], [6.402, 0.442, 24.767], [4.645, 3.194, 23.0], [2.894, 5.69, 24.754], [9.898, 9.57, 23.296], [8.141, 5.725, 22.812], [2.894, 4.313, 23.29], [8.142, 3.198, 23.004], [1.137, 5.723, 22.809], [7.782, 9.83, 19.114], [2.801, 4.597, 21.2], [2.908, 7.103, 20.716], [9.545, 8.357, 19.32], [6.523, 7.675, 17.757], [2.895, 8.13, 24.82], [0.309, 2.495, 17.71], [4.929, 0.685, 20.717], [9.903, 4.383, 21.108], [6.396, 5.69, 24.768], [9.926, 6.917, 20.843], [6.395, 8.132, 24.826], [1.888, 1.145, 17.15], [6.401, 9.565, 23.298], [8.153, 0.475, 22.814], [1.119, 0.503, 20.727], [8.201, 5.664, 20.698], [6.394, 4.317, 23.295], [5.493, 5.474, 16.428], [9.893, 2.884, 24.822], [2.895, 0.441, 24.762], [8.147, 6.98, 24.396], [2.894, 2.882, 24.82], [0.754, 4.892, 19.008], [6.547, 1.825, 20.88], [1.147, 8.45, 22.998], [9.892, 5.691, 24.764], [2.898, 9.566, 23.295], [0.672, 0.31, 15.732], [0.905, 7.809, 16.357], [10.064, 8.198, 14.18], [6.429, 9.788, 21.172], [4.042, 7.566, 15.173], [3.492, 4.47, 12.819], [8.7, 2.243, 19.001], [6.317, 8.568, 19.271], [7.78, 6.112, 13.424], [1.866, 10.378, 18.813], [3.714, 7.603, 17.932], [3.891, 6.352, 16.597], [3.971, 7.093, 12.41], [10.48, 3.093, 19.628], [3.188, 10.401, 16.02], [3.693, 9.34, 14.609], [5.692, 9.877, 15.005], [10.228, 9.246, 15.972], [1.064, 7.558, 19.032], [2.28, 5.448, 16.536], [8.251, 9.768, 15.674], [6.961, 0.506, 15.437], [8.764, 2.982, 17.15], [6.981, 3.67, 17.128], [3.27, 2.533, 16.908], [1.552, 6.458, 13.063], [4.814, 9.739, 19.167], [1.61, 2.299, 19.979], [2.004, 8.921, 13.934]]}, "structure_after_r2SCAN": {"cell_angstrom": [10.5, 10.5, 30.0], "elements": "O O Si O O O O Si Si O O Si O O O Si O O Si Si Si O O Si O O O Si O O Si Si O O O O O Si Si O O O Si Si O O Si O O Si O O O O O O O O O Si O Si Si O O O O Si Si O O Si O Hf O Hf O Hf Hf O O Hf Hf O O O O Hf O O O O O O O Hf O Hf O Hf O Hf O O Hf O O Hf O O O Hf O Hf O O O O O Hf O O O Hf O O O O Hf Hf O Hf Hf Hf O O O Hf O O O O O Hf O O O O O O O Mo Nb O O Nb O Nb O Nb O Nb O O O Mo Nb O O O O O O", "tags": "01110100010100111001001000001100110001001010111011101010000110101111011111221112112122221122211211111212211122222222111112111212122112122221122211111111111111111111111111111", "positions_angstrom": [[2.293, 9.936, 7.15], [7.785, 0.532, 9.996], [5.698, 6.788, 12.173], [2.702, 5.562, 10.709], [10.026, 10.475, 7.355], [9.294, 6.301, 12.09], [7.614, 9.796, 6.046], [3.198, 8.731, 6.556], [0.568, 2.601, 8.623], [3.738, 1.723, 12.488], [9.346, 1.275, 5.258], [3.97, 0.314, 11.701], [1.461, 1.271, 8.631], [9.196, 4.045, 5.39], [8.079, 4.021, 13.592], [6.981, 6.409, 9.546], [8.002, 5.206, 10.08], [6.15, 9.936, 8.202], [1.002, 10.329, 8.05], [7.426, 2.688, 12.931], [3.392, 6.002, 7.432], [3.493, 7.612, 7.709], [5.97, 2.932, 12.262], [0.441, 7.893, 5.756], [5.853, 1.203, 6.24], [0.282, 7.858, 7.397], [1.754, 5.787, 7.499], [6.083, 5.442, 6.698], [8.194, 7.529, 9.768], [5.101, 0.35, 10.521], [0.398, 6.431, 8.208], [9.341, 2.633, 6.179], [7.202, 1.483, 14.047], [3.994, 3.313, 10.501], [2.081, 8.043, 5.484], [0.166, 2.857, 7.081], [4.703, 9.292, 6.074], [2.995, 4.302, 9.715], [6.062, 10.117, 6.586], [10.09, 9.16, 5.174], [10.025, 4.456, 16.506], [6.029, 2.026, 8.701], [2.995, 5.803, 12.289], [9.2, 10.286, 5.95], [0.923, 9.372, 9.354], [1.544, 3.712, 9.289], [1.007, 9.835, 10.895], [9.614, 5.577, 7.612], [10.268, 0.365, 11.149], [4.375, 3.145, 12.074], [9.748, 2.37, 9.547], [6.267, 6.156, 8.141], [6.909, 7.619, 12.874], [4.55, 5.86, 6.231], [2.502, -0.096, 11.172], [10.116, 6.56, 5.244], [7.469, 5.895, 5.924], [5.995, 3.833, 6.701], [8.076, 2.392, 7.159], [6.265, 0.566, 9.404], [4.54, 9.818, 12.846], [9.087, 5.544, 6.035], [9.071, 1.335, 10.609], [3.85, 4.76, 8.402], [0.814, 8.517, 11.798], [6.161, 5.385, 12.848], [5.769, 6.741, 10.555], [1.118, 7.895, 13.256], [6.465, 2.39, 7.184], [8.503, 2.166, 11.864], [0.129, 6.391, 9.791], [9.148, 6.361, 10.476], [6.986, 4.484, 21.11], [8.758, 0.441, 20.581], [5.291, 0.11, 22.774], [8.783, 1.372, 24.352], [3.544, 9.634, 21.09], [1.822, 5.631, 20.626], [1.013, 5.818, 17.245], [7.029, 2.523, 24.781], [9.122, 1.576, 15.776], [3.484, 8.27, 19.33], [10.529, 3.957, 23.25], [10.637, 9.386, 20.893], [5.29, 5.359, 22.768], [10.536, 0.081, 24.727], [1.779, 0.115, 22.769], [5.285, 6.619, 24.35], [8.325, 6.272, 15.198], [9.724, 6.791, 17.694], [10.538, 7.772, 24.78], [8.786, 8.088, 22.966], [5.287, 8.086, 22.961], [5.043, 1.676, 19.347], [5.093, 4.495, 18.709], [5.283, 1.372, 24.353], [8.373, 7.219, 20.102], [5.12, 5.187, 20.579], [10.596, 9.362, 17.859], [5.472, 2.736, 17.8], [6.636, 0.964, 16.878], [1.78, 1.372, 24.351], [8.838, 4.654, 18.838], [1.78, 2.839, 22.96], [1.782, 6.622, 24.346], [5.929, 7.057, 20.199], [10.576, 1.4, 20.964], [8.08, 5.524, 17.057], [7.039, 0.081, 24.724], [5.282, 2.833, 22.958], [3.532, 5.33, 24.712], [10.535, 9.209, 23.253], [8.778, 5.365, 22.769], [3.531, 3.952, 23.247], [8.78, 2.838, 22.962], [1.774, 5.363, 22.766], [8.396, 9.47, 19.104], [3.432, 4.227, 21.151], [3.52, 6.743, 20.661], [10.143, 8.01, 19.318], [7.113, 7.328, 17.775], [3.533, 7.77, 24.778], [0.833, 2.23, 17.61], [5.545, 0.339, 20.685], [10.535, 4.029, 21.065], [7.033, 5.33, 24.726], [10.563, 6.564, 20.813], [7.033, 7.771, 24.783], [2.418, 0.856, 17.173], [7.038, 9.205, 23.255], [8.791, 0.114, 22.771], [1.74, 0.165, 20.68], [8.828, 5.313, 20.648], [7.031, 3.956, 23.252], [6.043, 5.195, 16.325], [10.53, 2.523, 24.78], [3.533, 0.08, 24.72], [8.784, 6.619, 24.354], [3.532, 2.521, 24.778], [1.344, 4.548, 18.945], [7.176, 1.465, 20.859], [1.785, 8.089, 22.956], [10.529, 5.331, 24.722], [3.536, 9.205, 23.253], [1.152, 0.082, 15.765], [1.35, 7.546, 16.286], [10.362, 8.142, 14.222], [7.041, 9.429, 21.139], [4.514, 7.323, 15.108], [3.608, 4.381, 12.849], [9.294, 1.911, 18.961], [6.916, 8.236, 19.278], [7.937, 5.959, 13.431], [2.477, 10.021, 18.79], [4.339, 7.31, 17.874], [4.453, 6.079, 16.509], [4.113, 6.992, 12.458], [11.051, 2.76, 19.551], [3.657, 10.102, 16.016], [4.086, 9.101, 14.556], [6.118, 9.634, 14.955], [10.686, 9.037, 16.017], [1.669, 7.193, 18.962], [2.834, 5.186, 16.483], [8.668, 9.575, 15.811], [7.368, 0.258, 15.445], [9.315, 2.727, 17.084], [7.518, 3.389, 17.141], [3.815, 2.218, 16.91], [1.685, 6.357, 13.07], [5.431, 9.415, 19.13], [2.192, 1.933, 19.815], [2.355, 8.738, 13.942]]}, "run_times": ["melt and quench of 2 cells with the learned potential PET-MAD, 64 runs (173 atoms): 2,499 to 8,274 s each on 4 vCPUs (AMD EPYC, Intel Xeon).", "r²SCAN relaxation, 127 runs (173 atoms): 129 to 1,338 s each on 16 vCPUs (AMD EPYC, Intel Xeon).", "HSE06 single point, 4 runs (173 atoms): 445 to 1,099 s each on 16 vCPUs (AMD EPYC, Intel Xeon)."]}